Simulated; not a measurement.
{"formula": "LiVP2O7", "space_group": "P2_1", "property": "electronic permittivity and Born charges", "method": {"name": "HSE06 perturbation theory, with the ions held, on the structure from r²SCAN+U (U = 1 eV on V), in its magnetic order", "program": "dft", "known_error": "In our tests of HSE06 on 15 magnetic insulators, beside four in which it gave no value or didn't finish, the electronic permittivity was typically 6% from the measured one, and no crystal's mean error was much over 10%, except in two compounds of Eu, whose values were 20 and 51% too high."}, "notes": ["The indices and the reflectance, at normal incidence, hold well below the gap and above the vibrations, and the polarisability is by Clausius and Mossotti's relation. A single permittivity is a mean over directions, and the single index and the reflectance follow from the mean electronic permittivity. The principal indices are listed lowest first, and the birefringence is their spread.", "Tensors have x along a and y in the plane of a and b, and a Born tensor is that of the atom at its site's listed position, with a row for each direction of the field. An element's sites are numbered in the structure's order.", "The structure's stability wasn't tested in HSE06.", "The remaining notes are on the crystal's structure and ground state.", "In our tests on oxides, the gap in r²SCAN with a U missed measured ones by 0.5 eV on average, and was about as often too wide as too narrow.", "r²SCAN+U can choose the wrong magnetic order, or give one to a crystal that really has none."], "values": {"electronic_permittivity": 2.78, "refractive_index": 1.67, "principal_refractive_indices": [1.639, 1.657, 1.702], "birefringence": 0.062, "reflectance_below_the_gap": 0.062, "electronic_polarisability_Å3_per_formula_unit": 11.5, "electronic_permittivity_tensor": [[2.89, 0, -0.02], [0, 2.75, 0], [-0.02, 0, 2.69]], "born_charges_e": [{"site": "Li", "mean": 1.12, "tensor": [[1.03, 0.02, 0.04], [-0.04, 1.14, 0.09], [-0.02, 0.15, 1.19]]}, {"site": "V", "mean": 3.73, "tensor": [[4.19, -0.52, -0.02], [0.31, 3.71, 0.39], [-0.11, 0.12, 3.28]]}, {"site": "P1", "mean": 3.96, "tensor": [[4.25, -0.33, -0.32], [0.37, 3.58, -0.67], [0.08, -0.29, 4.07]]}, {"site": "P2", "mean": 3.79, "tensor": [[4.03, -0.16, -0.03], [0.36, 3.7, -0.84], [-0.13, -0.68, 3.63]]}, {"site": "O1", "mean": -1.87, "tensor": [[-2.81, 0.89, 0.75], [0.84, -1.52, -0.52], [0.5, -0.37, -1.29]]}, {"site": "O2", "mean": -1.82, "tensor": [[-1.15, -0.18, 0.29], [-0.28, -1.84, 1.02], [0.27, 1.01, -2.48]]}, {"site": "O3", "mean": -1.78, "tensor": [[-2.08, 0.68, -0.53], [0.72, -1.82, 0.41], [-0.62, 0.44, -1.44]]}, {"site": "O4", "mean": -1.71, "tensor": [[-1.51, -0.57, 0.09], [-0.71, -2.26, 0.46], [0.15, 0.57, -1.36]]}, {"site": "O5", "mean": -1.84, "tensor": [[-2.37, 0.39, 0.83], [0.62, -1.59, -0.56], [0.92, -0.45, -1.57]]}, {"site": "O6", "mean": -1.8, "tensor": [[-2.3, 0.96, -0.54], [0.75, -1.72, 0.4], [-0.45, 0.33, -1.39]]}, {"site": "O7", "mean": -1.76, "tensor": [[-1.27, -0.2, -0.57], [-0.26, -1.38, -0.64], [-0.58, -0.52, -2.63]]}]}, "structure": {"cell": {"a": 4.819, "b": 8.16, "c": 6.989, "beta": 108.83}, "sites": [["Li", "2a", 0.1733, 0, 0.1685], ["V", "2a", 0.2143, 0.359, 0.2275], ["P", "2a", 0.213, 0.0733, 0.5853], ["P", "2a", 0.4025, 0.6798, 0.0244], ["O", "2a", 0.0506, 0.5345, 0.3505], ["O", "2a", 0.1341, 0.1586, 0.3827], ["O", "2a", 0.1885, 0.8229, 0.9809], ["O", "2a", 0.2477, 0.516, 0.0072], ["O", "2a", 0.3898, 0.1819, 0.0999], ["O", "2a", 0.3997, 0.9216, 0.5888], ["O", "2a", 0.4058, 0.2064, 0.7439]], "relaxed_in": "r²SCAN+U (U = 1 eV on V)", "starting_structure": "a calculated one from the Materials Project"}, "ground_state": {"method": "r²SCAN+U", "program": "dft", "energy_above_hull_meV_per_atom": 0, "magnetic_order": "ferromagnetic"}, "run_times": {"this_property": ["HSE06 single point (22 atoms, 20 k-points, spin-polarised): 3.8 min on 16 vCPUs (AMD EPYC).", "HSE06 DFPT permittivity and Born charges with their ground state (22 atoms, 20 k-points, further k-points of its own for the field's response, spin-polarised): 5.1 min on 32 vCPUs (AMD EPYC).", "Together these used 3.7 vCPU-hours."]}}